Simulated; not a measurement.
{"material": "amorphous Si₃₉Ca₃₇B₂₄ oxide", "nominal_atomic_percent": {"B": 9.56, "Ca": 14.74, "O": 60.16, "Si": 15.54}, "how_its_cells_were_made": "The learned potential PET-MAD-S 1.6 cooled 6 melts of about 103 atoms (starting temperature 3700 to 4100 K) at 100 to 110 K/ps, with its pressure corrected to DFT's, to 45% of their starting temperature, and then to 300 K in a few ps. VASP, in r²SCAN+rVV10 without spin, then relaxed each glass's atoms and volume at 0 K. Springs kept the hot anions from pairing. So fast a quench leaves more disorder than a real glass has, and the composition may really crystallise or unmix.", "caution": "Some of these results are doubtful; see the notes after them.", "cells": 6, "density": {"method": "The volume that VASP's r²SCAN+rVV10 gave after the learned potential's quench.", "known_error": "It was 4% from the measured density (root mean square) in 45 oxide glasses and dense films.", "g_per_cm3": 2.69}, "thermal_conductivity": {"method": "Calculated by the harmonic theory of Allen and Feldman, in r²SCAN+rVV10 without spin, by our plane-wave PAW DFT code. That relaxed each cell's atoms again at its volume, to 0.003 eV/Å, and found its force constants by perturbation theory, at 500 eV and Γ. They were interpolated to 4×4×4 wavevectors, with the long-ranged forces of the Born charges. A mode's diffusivity sums its couplings to the others by the heat flux, and we gave that sum's delta function a Gaussian's standard deviation of 1.3 meV, which is four spacings of the lower half of the modes. The modes have Bose–Einstein statistics, and the structure is frozen at every temperature. Anharmonicity, the long free paths of sound waves, any electrons' heat and a film's interfaces are left out.", "known_error": "It usually reads low, and it failed its check on films. For about 55 bulk oxide glasses at room temperature, it gave a median 0.8 of the measured value, and 0.65 to 1.1 for eight in ten. About a quarter of those were measured as diffusivities, which we multiplied by our own heat capacities. For 19 oxide and nitride films the median was 0.8 too, but that range was 0.5 to 1.6, and it predicted the changes between one laboratory's films no better than assuming none. In–Zn and In–Ga–Zn oxides read 0.45 to 0.75, and no oxide of Hf or Zr could be checked. Other temperatures are nearly unchecked, and the cold values can be much lower still, as Si₃N₄'s was at 100 K.", "numerical_tests": "In tests on three to fourteen oxide cells each, other k-points, a higher cutoff or HSE06 moved the value at 300 K by under 2%. Twice the atoms moved Al₂O₃'s by 2%, and SiO₂'s by −1 ± 8%. VASP's force constants, with our own sum, agreed within 3% in two cells.", "cautions": ["Some of these results are doubtful; see the notes after them."], "at_300_k_w_per_m_k": 0.771, "its_standard_error_over_the_cells": 0.01, "by_cell_at_300_k_w_per_m_k": {"1": 0.742, "2": 0.774, "3": 0.741, "4": 0.798, "5": 0.774, "6": 0.797}, "thermal_diffusivity_at_300_k_mm2_per_s": 0.378, "by_temperature_w_per_m_k": {"100 K": 0.434, "150 K": 0.577, "200 K": 0.667, "250 K": 0.727, "300 K": 0.771, "400 K": 0.829, "500 K": 0.865, "600 K": 0.889}, "notes_on_the_results": {"cautions": ["In cell 1, some interpolated modes away from Γ are imaginary, and are left out."]}}, "minimum_thermal_conductivity": {"method": "Cahill and Pohl's formula, for comparison, with the speeds of sound from Voigt's averages of VASP's r²SCAN+rVV10 elastic constants. For those a learned potential proposed how the ions follow a strain.", "known_error": "For about 75 oxides and nitrides, the value at 300 K was a median 1.0 times the measured one, and 0.7 to 1.6 for eight in ten. Such cells' Young's moduli average about a fifth under the measured ones, so the speeds are probably a tenth low.", "longitudinal_and_transverse_speeds_km_per_s": [5.79, 3.12], "at_300_k_w_per_m_k": 1.1, "at_high_temperature_w_per_m_k": 1.2}, "thermodynamics": {"method": "Our harmonic sums over the same r²SCAN+rVV10 modes of our DFT code, at constant volume.", "known_error": "They weren't checked against measurements. They leave out anharmonicity, expansion, the glass transition and the configurational entropy.", "heat_capacity_j_per_g_k": {"100 K": 0.303, "150 K": 0.458, "200 K": 0.58, "250 K": 0.678, "300 K": 0.758, "400 K": 0.879, "500 K": 0.96, "600 K": 1.02}, "vibrational_entropy_at_300_k_j_per_k_and_mole_of_atoms": 16.1, "zero_point_energy_mev_per_atom": 96.1}, "vibrations": {"method": "Our sums over the same harmonic r²SCAN+rVV10 modes and Allen–Feldman diffusivities of our DFT code, with the cells pooled. A participation ratio is 1 where all atoms share a mode's energy equally.", "known_error": "They weren't checked against measurements. In four cells of various glasses, VASP's wavenumbers agreed within about 5 cm⁻¹ (root mean square). So small a cell describes the lowest band poorly, and overstates a localised mode's participation ratio.", "columns": ["per cent of the modes", "their mean diffusivity in mm²/s", "per cent of the conductivity at 300 K", "their mean participation ratio at Γ", "per cent of the infrared intensity at Γ, by the Born charges of every cell"], "by_wavenumber_per_cm": {"0 to 100": [6.5, 0.775, 20.7, 0.37, 0.6], "100 to 200": [15.6, 0.535, 33.2, 0.38, 2.9], "200 to 300": [15.3, 0.398, 22.5, 0.38, 5.9], "300 to 400": [11.9, 0.273, 10.8, 0.38, 6.2], "400 to 500": [9.5, 0.228, 6.2, 0.35, 7.2], "500 to 600": [7.2, 0.148, 2.6, 0.27, 4.3], "600 to 700": [5.0, 0.099, 1.0, 0.19, 2.9], "700 to 800": [5.5, 0.112, 1.0, 0.16, 4.9], "800 to 900": [3.6, 0.079, 0.3, 0.12, 6.5], "900 to 1000": [5.3, 0.111, 0.5, 0.13, 16.0], "1000 to 1100": [6.9, 0.16, 0.8, 0.16, 16.1], "1100 to 1200": [3.3, 0.161, 0.3, 0.09, 9.2], "1200 to 1300": [1.3, 0.086, 0.0, 0.05, 3.9], "1300 to 1400": [1.0, 0.084, 0.0, 0.04, 4.3], "1400 to 1500": [1.8, 0.089, 0.0, 0.03, 7.5], "1500 to 1600": [0.3, 0.087, 0.0, 0.02, 1.5], "1900 to 2000": [0.1, 0.008, 0.0, 0.02, 0.3]}}, "dielectric_response": {"method": "Perturbation theory in r²SCAN+rVV10 by our DFT code, on a shifted 2×2×2 mesh, with the ions' part from the harmonic modes at Γ. One soft mode can dominate that part in a cell, so these are medians over every cell.", "known_error": "These weren't themselves checked against measurements. In 356 oxide cells both constants were a median 2% above those of a method in VASP, whose static constant erred by about 25% against measured oxides. That one was 1.6 to 1.8 times too high for five of nine films with much La or Zr, and only 0.4 to 0.6 of the four highest measured constants, those of Nb₂O₅, SrTa₂O₆, LaLuO₃ and a bismuth borate.", "electronic_dielectric_constant": 2.6, "static_dielectric_constant": 7.96, "mean_born_charges_e": {"B": 2.15, "Ca": 2.36, "O": -1.72, "Si": 3.09}}, "notes_on_the_results": {"caution": ["In these cells, as last relaxed in r²SCAN+rVV10 by our DFT code, boron has only two neighbours within 2 Å at 1 of 60 sites. The learned potential's fast quench often leaves such atoms, which a real glass needn't have. In r²SCAN+rVV10, cells with them typically have a harmonic mode at 1,800 to 2,100 cm⁻¹, which cells without them lack."]}, "run_times": ["r²SCAN+rVV10 relaxation, perturbation theory with a field and Allen–Feldman sums in our DFT code, 6 runs (103 to 105 atoms): 398 to 478 s each on 16 vCPUs (AMD EPYC)."]}